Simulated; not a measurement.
{"formula": "Sr6Pt11Sn12", "space_group": "Ibam", "property": "orbital make-up of the electronic states", "method": {"name": "r²SCAN, with Löwdin's projections of the states", "program": "our DFT code", "known_error": "In our tests on 61 crystals, our DFT code and VASP agreed within 0.05 eV on a centre and 1 point on a share nine times in ten, but another choice of orbitals often changes a share by 10 to 60% of itself, and typically moves a centre by 0.1 eV, or by 0.3 for an early metal's d and 0.7 for a metal's p."}, "notes": ["Our DFT code projects the states on free atoms' orbitals, made orthogonal by Löwdin's method, and our own script averages over energy, so counts and shares are approximate.", "A shell's centre is the mean energy of the middle 80% of its filled states, over all its element's atoms, and its marks are the means around their 10% and 90% points. Its count includes its share of the bonds, so a formally empty shell has one too.", "Energies are from the Fermi level, and states are counted down to −12 eV, or −17 for Sn 5s and Sn 5p. A shell may have gaps between its marks, so its centre is a mean and needn't be a level. Weight in a distant band can pull a mark far out, and the centre too.", "Densities of states are of both spins, and are converged to about 5%, except beside narrow peaks and in dips. Those at the Fermi level are averaged over about 0.1 eV, so beside a steep edge they take in its tail.", "The rest of the states lies in shells that aren't named, such as most elements' outer s, or in no orbital, as between the atoms. Most metals' empty p shells aren't projected on, so their neighbours' counts and shares take in part of that weight.", "The empty d shell of Sr is projected on for the shares, and not for the counts.", "The d shell of Sr is wide enough to take in part of the neighbours' states, so its weight at the Fermi level can be too high.", "These states are calculated without spin–orbit coupling, which would split Pt 5d and Sn 5p."], "values": {"filled_shells": {"Pt 5d": {"electrons_per_atom": 9.2, "centre_eV": -3.47, "lower_mark_eV": -5.0, "upper_mark_eV": -2.0}, "Sn 5s": {"electrons_per_atom": 1.5, "centre_eV": -7.67, "lower_mark_eV": -9.8, "upper_mark_eV": -2.1}, "Sn 5p": {"electrons_per_atom": 2.9, "centre_eV": -3.25, "lower_mark_eV": -6.3, "upper_mark_eV": -0.5}}, "states_at_the_fermi_level_per_eV_per_atom": 0.41, "mean_states_per_eV_per_atom_in_ranges_from_the_fermi_level": {"−1.5 to 0 eV": 0.46, "−0.3 to 0 eV": 0.42, "0 to 0.3 eV": 0.4, "0 to 1.5 eV": 0.4}, "shares_at_the_fermi_level_percent": {"Sn 5p": 45, "Pt 5d": 22, "Sr 4d": 20, "Sn 5s": 5, "the rest": 9}, "states_at_the_fermi_level_per_eV_per_atom_of_its_element": {"Sr 4d": 0.39, "Pt 5d": 0.23, "Sn 5s": 0.049, "Sn 5p": 0.44}}, "structure": {"cell": {"a": 6.658, "b": 20.738, "c": 19.756}, "sites": [["Sr", "8j", 0.2307, 0.3789, 0], ["Sr", "16k", 0.2345, 0.1224, 0.1642], ["Pt", "4a", 0, 0, 0.25], ["Pt", "8h", 0, 0, 0.1042], ["Pt", "8i", 0, 0.5, 0.0737], ["Pt", "8j", 0.2361, 0.1832, 0], ["Pt", "16k", 0.2425, 0.3157, 0.1667], ["Sn", "8g", 0, 0.2489, 0.25], ["Sn", "8j", 0.2039, 0.0535, 0], ["Sn", "16k", 0.0131, 0.2504, 0.4171], ["Sn", "16k", 0.2097, 0.4449, 0.1748]], "relaxed_in": "r²SCAN", "starting_structure": "a calculated one from the Materials Project"}, "ground_state": {"method": "r²SCAN", "program": "our DFT code", "energy_above_hull_meV_per_atom": 0, "magnetic_order": "none"}, "notes_on_the_results": {"notes": ["Within 1.5 eV of the Fermi level the density of states, per eV and atom and averaged over about 0.1 eV, is highest (0.53) at −1.15 eV. Within 1.5 eV of the Fermi level it is lowest (0.37) at −0.50 eV."]}, "run_times": {"this_property": ["Our DFT code, r²SCAN single point with density of states, 2 runs (58 atoms, 6×6×6 k-mesh, 11×11×11 k-mesh for the density of states): 40 to 62 min each on 16 vCPUs (Intel Xeon).", "Of these, the runs added for the analysis of the shells (methods run: r²SCAN) used 11 vCPU-hours.", "Of these, the runs added for the analysis of the Fermi level (methods run: r²SCAN) used 16 vCPU-hours.", "A calculation may also rest on runs that weren't added for it."]}}